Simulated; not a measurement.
{"formula": "ZrSn2F8", "space_group": "C2/m", "property": "spin–orbit splittings at the band edges", "method": {"name": "r²SCAN with spin–orbit coupling", "program": "dft", "known_error": "In our tests on 11 semiconductors with no atom heavier than tellurium, r²SCAN's split-off energies were typically 5% under the measured ones (in Carrier and Wei, arXiv:cond-mat/0403409), while its gaps are usually too narrow, and its spin splittings have had only one test against measurement (Sakano et al., arXiv:1205.3005)."}, "notes": ["The bands, and so the gap, were made self-consistent with spin–orbit coupling, with no atom moved.", "The crystal has an inversion, which with time reversal keeps every level twofold, so no band's spins are split.", "Coordinates of k are in the reciprocal axes of the conventional cell.", "The remaining notes are on the crystal's structure and ground state.", "The gap of a halide in r²SCAN+rVV10 is typically 25 to 35% too narrow, by our tests."], "structure": {"cell": {"a": 9.397, "b": 7.464, "c": 5.443, "beta": 105.57}, "sites": [["Zr", "2a", 0, 0, 0], ["Sn", "4i", 0.3627, 0, 0.6983], ["F", "4i", 0.1258, 0, 0.7521], ["F", "4i", 0.392, 0, 0.0919], ["F", "8j", 0.1265, 0.1933, 0.2102]], "relaxed_in": "r²SCAN+rVV10", "starting_structure": "a calculated one from the Alexandria database"}, "values": {"r²SCAN_gap_without_the_coupling_eV": 4.15, "r²SCAN_gap_with_the_coupling_eV": 4.12, "valence_top_at": "Γ", "conduction_bottom_at": "zone-boundary point k = (0.5, 0.5, −0.5)", "valence_spin_splitting_meV": 0, "valence_spin_splitting_coefficient_α_eV_Å": 0, "conduction_spin_splitting_meV": 0, "conduction_spin_splitting_coefficient_α_eV_Å": 0}, "ground_state": {"method": "r²SCAN+rVV10", "program": "dft", "energy_above_hull_meV_per_atom": 48, "magnetic_order": "none"}, "notes_on_the_results": {"notes": ["Without the coupling, neither edge is a threefold level that lies clear of the other bands, so no split-off energy is given."]}, "run_times": {"this_property": ["r²SCAN single point, 2 runs (11 atoms): 5 s (48 k-points) and 18 s (216 k-points) on 4 vCPUs (AMD EPYC).", "r²SCAN single point with band energies (11 atoms, 48 k-points, bands at 114 k-points): 6 s on 16 vCPUs (AMD EPYC).", "r²SCAN single point with band energies (11 atoms, 48 k-points, bands at 27 k-points): 9 s on 4 vCPUs (AMD EPYC).", "r²SCAN+SOC single point with band energies (11 atoms, 48 k-points, with a search for the band edges over many further k-points): 12 s on 16 vCPUs (AMD EPYC).", "Together these used 6.9 vCPU-minutes."]}}